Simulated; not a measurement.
{"material": "amorphous Ge₂₆Se₄₀Te₃₄", "family": "selector and phase-change alloys", "design": {"base": "Te", "second": "Se", "second_percent": 40, "third": "Ge", "third_percent": 26, "fourth": null, "fourth_percent": 0}, "nominal_atomic_percent": {"Ge": 26.0, "Se": 40.0, "Te": 34.0}, "method": "A learned potential (a NEP) cooled 6 melts of about 100 atoms (starting temperature 1200 K) at 0.7 K/ps, under 0.3 GPa, and another, PET-MAD, annealed them. r²SCAN+rVV10 then relaxed each glass's atoms and volume at 0 K. The melts were cooled under a load, which was chosen to bring six trial glasses near their measured densities. So fast a quench leaves more disorder than a real glass has, and the composition may really crystallise or unmix. The cells were relaxed in r²SCAN+rVV10 at one k-point, without spin, first by VASP and then more tightly by our DFT code, which moved a cell's atoms by up to 0.56 Å. The density, the neighbours, the spectrum and HSE06's levels are our DFT code's, of the cells as it left them. The moduli, the formation energy and any dielectric constant are VASP's, of the cells as VASP had left them. A cell counts as relaxed if no force is over 0.15 eV/Å. A learned potential proposes how the ions follow a strain or a field, and directions in which it slides are pinned. That can leave one cell's modulus a fifth too high. The moduli are Voigt's averages, an upper bound. Neighbours are counted within 0.4 Å of the sum of their covalent radii but not across four-membered rings, and their means are over the atoms. The mean bond length averages each kind of bond's median. The formation energy is from the elements' crystals and molecules, whose runs had their own cutoff and k-meshes, with no correction. The electrons' responses are plain r²SCAN's. The spectrum is our DFT code's, of independent electrons on a 2×2×2 mesh, with the empty bands raised by HSE06's shift. Tauc's line is fitted where α is 100,000 to 400,000 per cm. The index is at 1550 nm, from that spectrum alone. The index leaves out the defects' absorption, below the Tauc gap or under 0.25 eV in r²SCAN. From that cut up to the foot of the range of Tauc's fit, or to 0.2 eV above the cut if that is higher, ε₂ is capped by a curve of Tauc's form, (1 − cut/E)², which is scaled to meet the spectrum there, so that ε₂ falls to zero with no step. That shape is a choice. The index's standard error holds the cut and the cap still. A nearly gapless cell's index can be a fifth from the others'. In plain r²SCAN the mean gap of the cells is 0.54 eV at Γ, but 0.44 eV on the spectrum's mesh, so a gap at Γ can overstate a cell's band gap.", "check_against_measurements": {"summary": "Against measurements on chalcogenide films and glasses, this method's mean error, and its root-mean-square error in a change, were: density 3% low and 4% (32 cases, and 1 with no value); Young's modulus 14% low and 20% (32 cases); index 7% high and 11% (18 cases); dielectric constant κ 4% high and 24% (8 cases, and 2 with no value); Tauc gap 22% low and 29% (27 cases). Over amorphous materials of all sorts, they were 1% high and 2% for 50 bond lengths, and 1% high and 13% for 53 coordination numbers. Between like materials the Tauc gap did no better than predicting no change. There were too few cases to judge dielectric constant κ. No formation energy or thermal conductivity was compared. The check didn't have the cap on the spectrum, or our DFT code's relaxation, spectra and levels, so the errors with those are untested.", "properties": {"density": {"bar": "met", "least_change_taken_as_resolved": "10%"}, "Young's modulus": {"bar": "missed, with an error in a change of 20%, against a bar of 13% and 44% for predicting no change", "least_change_taken_as_resolved": "22%"}, "refractive index": {"bar": "missed, with an error in a change of 11%, against a bar of 3.5% and 22% for predicting no change", "least_change_taken_as_resolved": "13%"}, "mean bond length": {"bar": "missed, with an error in a change of 2.7% among films, against a bar of 2% and 22% for predicting no change", "least_change_taken_as_resolved": "4%"}, "mean coordination number": {"bar": "missed, with an error in a change of 13% (15% among films), against a bar of 10% and 69% for predicting no change", "least_change_taken_as_resolved": "17%"}}, "failed": {"Tauc gap, between like materials": "an error in a change of 29%, against a bar of 9% and 24% for predicting no change"}}, "density_g_per_cm3": {"mean": 4.784, "standard_error": 0.026, "cells": 6}, "youngs_modulus_gpa": null, "refractive_index": {"mean": 3.134, "standard_error": 0.023, "cells": 6}, "tauc_gap_ev": {"mean": 0.977, "standard_error": 0.025, "cells": 6}, "mean_coordination": {"mean": 2.533, "standard_error": 0.012, "cells": 6}, "mean_bond_length_angstrom": {"mean": 2.504, "standard_error": 0.003, "cells": 6}, "formation_energy_ev_per_atom": {"mean": -0.08, "standard_error": 0.002, "cells": 6}, "reuss_lower_bound_on_youngs_modulus_gpa": null, "neighbours": {"Ge": {"Ge": {"number": 0.09, "median_distance_angstrom": 2.469}, "Se": {"number": 2.795, "median_distance_angstrom": 2.383}, "Te": {"number": 1.013, "median_distance_angstrom": 2.614}}, "Se": {"Ge": {"number": 1.817, "median_distance_angstrom": 2.383}, "Te": {"number": 0.175, "median_distance_angstrom": 2.594}}, "Te": {"Ge": {"number": 0.775, "median_distance_angstrom": 2.614}, "Se": {"number": 0.206, "median_distance_angstrom": 2.594}, "Te": {"number": 1.127, "median_distance_angstrom": 2.785}}}, "spectrum": {"note": "Near and below the gap it includes the defect states that so fast a quench leaves. There one cell's transition can dominate, and so coarse a mesh can exaggerate it. Points that those lowest transitions dominate are left out.", "photon_energy_ev": [1.0, 1.5, 2.0, 2.5, 3.0, 3.5, 4.0], "epsilon_2": [0.756, 3.005, 6.034, 8.262, 8.931, 8.25, 7.505]}, "each_cells_hse06_gap_between_levels_at_gamma_ev": [0.756, 0.466, 0.525, 1.113, 1.16, 0.962], "hse06_shift_of_the_spectrum_ev": 0.398, "each_cells_refractive_index": [3.079, 3.07, 3.167, 3.13, 3.134, 3.222], "notes_on_the_results": {"why_null": "Values of youngs_modulus_gpa and reuss_lower_bound_on_youngs_modulus_gpa that aren't known to be sound are left out.", "remarks": ["Cell 1 gave no response to a field. As VASP had left it, its gap in r²SCAN is under 0.25 eV, which is too narrow for a finite field.", "Cell 2 gave no response to a field. As VASP had left it, its ε∞ was very uneven or far too large, as a level in the gap can make it, and is left out.", "Cell 3 gave no response to a field. As VASP had left it, its gap in r²SCAN is under 0.25 eV, which is too narrow for a finite field.", "HSE06's highest filled and lowest empty levels at Γ may be a defect's.", "HSE06's shift is how much further apart it puts the six levels on each side of the gap, on average, than r²SCAN does.", "Tauc's line is fitted to the cells' mean r²SCAN spectrum of independent electrons, raised by HSE06's shift, where α is 100,000 to 400,000 cm⁻¹.", "The cells that have a spectrum have a mean density of 4.784 g/cm³.", "The index depends on the place and the shape of its cut. With a linear ramp from 0.2 eV below the cut to 0.2 eV above it, in place of the cap, it would be 3.181."]}, "run_times": ["melt and quench on a learned NEP in LAMMPS, and an anneal on PET-MAD-S 1.6, 6 runs (100 atoms): 997 to 1,042 s each on 4 vCPUs (AMD EPYC).", "r²SCAN+rVV10 relaxation in our DFT code, 6 runs (100 atoms): 85 to 213 s each on 8 vCPUs (AMD EPYC).", "r²SCAN optical spectrum and HSE06 levels in our DFT code, 6 runs (100 atoms): 123 to 204 s each on 16 vCPUs (AMD EPYC)."]}